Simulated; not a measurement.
{"formula": "LaCrF6", "space_group": "R-3m", "property": "Bader charges", "method": {"name": "r²SCAN+U (U = 1 eV on Cr), with Bader's analysis of the density", "program": "our DFT code", "known_error": "In our tests on over 100 crystals, our DFT code's and VASP's mean charges of an element differed by 0.01 e in the median, and by about 0.3 e at most, in perchlorates, where our DFT code's match a calculation with all the electrons."}, "notes": ["A Bader charge is not an oxidation state: in a salt it's usually smaller, and in an alloy it also counts how the atoms share the space.", "Our own script averages the atoms' charges, and gives any maximum of the density on a bond between two like atoms of a non-metal or metalloid to those atoms.", "The remaining notes are on the crystal's structure and ground state.", "In our tests on five chlorides and bromides, the gap in r²SCAN with a U was up to 1.5 eV too narrow. We have tested no fluoride, whose gap may be several eV too narrow.", "r²SCAN+U can choose the wrong magnetic order, or give one to a crystal that really has none."], "caution": "The crystal's structure or ground state is in some doubt; see the notes after the results.", "values": {"mean_charges_e": {"La": 2.46, "Cr": 2.05, "F": -0.75}, "mean_basin_volumes_Å3": {"La": 17.5, "Cr": 7.4, "F": 12.1}}, "structure": {"cell": {"a": 7.005, "c": 6.872}, "sites": [["La", "3a", 0, 0, 0], ["Cr", "3b", 0, 0, 0.5], ["F", "18h", 0.1211, 0.8789, 0.6745]], "relaxed_in": "r²SCAN+U (U = 1 eV on Cr)", "starting_structure": "a calculated one from the Alexandria database"}, "ground_state": {"method": "r²SCAN+U", "program": "our DFT code", "energy_above_hull_meV_per_atom": 53, "magnetic_order": "ferromagnetic", "kind_of_order_is_decided_in_this_method": false}, "notes_on_the_results": {"notes": ["The remaining notes are on the crystal's structure and ground state.", "The crystal's relaxation moved far from the starting structure.", "The crystal's relaxation began in space group C2/m with 8 atoms in the primitive cell, and ended within 0.03 Å of the higher symmetry of space group R-3m.", "The magnetic order is undecided, since the lowest states are too close to rank with confidence."]}, "run_times": {"this_property": ["Our DFT code, r²SCAN+U single point with Bader charges (8 atoms, 384 k-points, spin-polarised): 81 s on 4 vCPUs (Intel Xeon)."]}}